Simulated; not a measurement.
{"formula": "KAu2UI8", "space_group": "P-1", "property": "electric field gradients and quadrupole couplings", "method": {"name": "r²SCAN+rVV10", "program": "dft", "known_error": "These runs use the DFT code's usual PAW data, as the ground state did."}, "notes": ["The gradients are for atoms at rest. Vzz is the tensor's principal value of largest size. A coupling is the size of eQVzz/h, for the isotope's tabulated quadrupole moment Q (Stone, IAEA, INDC(NDS)-0833, 2021). A site's number counts its element's sites in the structure's order.", "Spin–orbit coupling is left out, which can move the gradients at and beside Au, U and I. In our tests it moved some heavy elements' by next to nothing, and Bi's in Bi₂Se₃ by over half.", "The gradients are those of the magnetic state, whose order, uneven filling of the orbitals or slight distortion can give a site a gradient or an asymmetry that the structure's symmetry forbids. Where it makes a site's atoms differ, the largest is given. An NQR line leaves out the hyperfine field of that order, which would split it.", "The remaining notes are on the crystal's structure and ground state.", "A partly filled 5f shell has several states in r²SCAN, and a calculation can end in one that is up to 0.1 eV per atom above the lowest, with another gap and another ranking of the magnetic orders.", "The ground state's moments on uranium are the spins alone, without the orbital moments that spin–orbit coupling brings. The real moments on uranium, and their order, may be quite different, or they may vanish.", "r²SCAN puts the filled 5f levels of uranium too high and the empty ones too low, so the real gap may be much wider than r²SCAN's, as it was by 1.5 to 2 eV in our tests of three dioxides.", "r²SCAN+rVV10 can choose the wrong magnetic order, or give one to a crystal that really has none."], "caution": "Some of these results are doubtful; see the notes after them.", "values": {"sites": {"K": {"Vzz_1e21_V_per_m2": -1.29, "asymmetry": 0.75, "isotope": "39K", "quadrupole_coupling_size_MHz": 1.88, "highest_NQR_line_MHz": 1.02}, "Au": {"Vzz_1e21_V_per_m2": -27.2, "asymmetry": 0.69, "Vzz_axis": "towards a neighbouring I", "isotope": "197Au", "quadrupole_coupling_size_MHz": 360, "highest_NQR_line_MHz": 194}, "U": {"Vzz_1e21_V_per_m2": null}, "I1": {"Vzz_1e21_V_per_m2": 35.7, "asymmetry": 0.95, "isotope": "127I", "quadrupole_coupling_size_MHz": 594, "highest_NQR_line_MHz": 158}, "I2": {"Vzz_1e21_V_per_m2": 14.4, "asymmetry": 0.3, "isotope": "127I", "quadrupole_coupling_size_MHz": 239, "highest_NQR_line_MHz": 70.5}, "I3": {"Vzz_1e21_V_per_m2": 51.7, "asymmetry": 0.02, "isotope": "127I", "quadrupole_coupling_size_MHz": 861, "highest_NQR_line_MHz": 258}, "I4": {"Vzz_1e21_V_per_m2": 23.6, "asymmetry": 0.92, "isotope": "127I", "quadrupole_coupling_size_MHz": 393, "highest_NQR_line_MHz": 105}}}, "structure": {"cell": {"a": 7.375, "b": 7.98, "c": 9.497, "alpha": 76.64, "beta": 89.55, "gamma": 64.11}, "sites": [["K", "1a", 0, 0, 0], ["Au", "2i", 0.0653, 0.5739, 0.7556], ["U", "1b", 0, 0, 0.5], ["I", "2i", 0.2175, 0.2452, 0.4633], ["I", "2i", 0.2879, 0.7529, 0.3347], ["I", "2i", 0.2682, 0.2588, 0.9614], ["I", "2i", 0.3047, 0.7718, 0.7574]], "relaxed_in": "r²SCAN+rVV10", "starting_structure": "a calculated one from the Alexandria database"}, "ground_state": {"method": "r²SCAN+rVV10", "program": "dft", "energy_above_hull_meV_per_atom": 58, "magnetic_order": "antiferromagnetic"}, "notes_on_the_results": {"notes": ["In 10²¹ V/m², Vzz comes out as −8.16 (asymmetry 0.87) at U. That isn't given as a value, since the f shell may be partly filled, and this calculation can't be relied on for which of its orbitals are filled.", "By Löwdin's projections in the DFT code, Au's d orbitals hold 9.76 electrons, and dxy + dx²−y² − (dxz + dyz)/2 − dz² is +0.12, with z along the axis of Vzz. These counts move charge from anions to cations, so they compare only between sites with like neighbours, and to about 0.03 electron. A positive imbalance makes Vzz more positive, but uneven p orbitals, which aren't counted, often outweigh it.", "The gradient at Au is less sure than the known error says. Those of linear gold(I) were 11 to 38% too small, and those of square-planar gold(III) up to 1.9 mm/s off, most of all where the measured one is near zero.", "Where the asymmetry is near 1, Vzz's sign and axis say little.", "The remaining notes are on the crystal's structure and ground state.", "The crystal's relaxation moved far from the starting structure.", "The ground state's band edges weren't searched for again with spin–orbit coupling, so its gap with that may be too wide."]}, "run_times": {"this_property": ["r²SCAN+rVV10 single point with electric field gradients (24 atoms, 60 k-points, spin-polarised): 3.8 min on 16 vCPUs (Intel Xeon).", "r²SCAN+rVV10 single point (24 atoms, 60 k-points, spin-polarised): 9.2 min on 16 vCPUs (Intel Xeon).", "Together these used 3.5 vCPU-hours."]}}